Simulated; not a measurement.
{"step": "Ir(hfac)(CO)2* → Ir(hfac)(CO)* + CO*", "abbreviations": {"hfac": "hexafluoroacetylacetonate, C5HO2F6"}, "face": "Ir(100)", "about": "Part of a network of reactions for the thermal atomic layer deposition of Ir on itself. The slab was cut from the crystal at rev-vdW-DF2's lattice (a = 3.859 Å), and is 7.7 Å thick, with its lowest 60% of atoms held. In rev-vdW-DF2 its surface energy is 22% above that of the lowest face that was tried, (111). In rev-vdW-DF2's tests of this slab with Cl, CO and an adatom, a finer k-mesh than the energies' moved an energy of adsorption by up to 0.009 eV (0.5%), a wider cell (where the site was the same) by 0.02 eV (0.9%), and more held layers by 0.06 eV (3.3%), where the percentages are of those energies' mean size. This face is as it was cut. A real clean Ir(100) takes on a denser, nearly hexagonal top layer, which many adsorbates undo, and which wasn't calculated.", "method": "Plane-wave PAW DFT in our DFT code. rev-vdW-DF2 made the structures and vibrations, from starts that learned potentials proposed, and r²SCAN+rVV10, optB88-vdW and RPBE are single points on those structures. optB88-vdW is close kin to rev-vdW-DF2, so their agreement shows little, and RPBE has no dispersion, so it binds large fragments too weakly. A star marks what is adsorbed. Each fragment is alone in its cell on a clean face, where a film that grows is crowded and rough. Energies are electronic, with no zero-point energy unless they say so. The slab is Ir125, with its lowest 75 atoms held, in a cell of 1.86 nm² by 27.5 Å, with a dipole correction. Its k-mesh is 2×2 shifted for structures and 3×3 shifted for energies, which are extrapolated from a Gaussian smearing of 0.2 eV. Each energy had a search for lower electronic states. rev-vdW-DF2's also tested for a magnet, and the other methods have spin only where it found one. Wavenumbers are with the slab held still, so by the reduced mass the stretch of a bond to one of its atoms is too low, by up to about half where that atom is much the lighter. Reactants and products are each at their lowest found, and apart, from runs that aren't among those timed here. For a metal complex that any cycle doses, a whole silane, H2, O2, O3 and N2O, that is only among the forms in which it lands from the gas. Free molecules and solids were relaxed in rev-vdW-DF2 too, in cells and meshes of their own, and each method has one cutoff for them and the slab. Atoms count as bonded within 1.22 times the sum of their covalent radii plus 0.1 Å, and hollows of different stacking aren't told apart.", "search": "The learned potential PET-MAD began 18 scans and 40 guesses with the bonds half made, and refined the lowest, which it also tried at 24 other places. Another learned potential climbed from 32 copies of the lowest tops. DFT tried 1 of the lowest paths, and a lower one may exist. Moves between sites and conformers are taken to be faster than the step. One calculator jumped between all these structures, which is the likely cause of any warning on its trajectory's energy.", "known_errors": ["Against 15 barriers of small molecules on Ru, Rh, Ir and NiAl, derived from measurements (three are those of functionals that match molecular beams, one of them RPBE), the mean absolute error was 0.41 eV (46% of the mean size) in rev-vdW-DF2, 0.50 (55%) in r²SCAN+rVV10, 0.35 (39%) in optB88-vdW and 0.16 (18%) in RPBE. On average rev-vdW-DF2 put the 7 from the gas 0.56 eV (77%) too low, the 5 splittings on the surface 0.29 eV (31%) too low and the 3 recombinations 0.28 eV (22%) too high. In rev-vdW-DF2, 29 differences between them of over 0.2 eV (0.87 on average) were 58% off, and 86% had the right sign. So rev-vdW-DF2 missed our pass mark (0.2 eV and 25%, with differences under 50% off and 85% right in sign). RPBE met it. Trends between faces are barely tested. No measured case had a halogen, a precursor or a large ligand, or was on Mo or a silicide.", "In all 26 whole reactions that were checked against tabulated enthalpies (of metal halides, carbonyls and RuO₄), all four methods put the way from the gaseous precursor to the film too far uphill, by a mean 1.6 to 1.9 eV a molecule (47% to 57% of the mean size). Their spread doesn't show this error, and how it's shared among the steps is unknown.", "A random 162 steps were searched again on PET-MAD alone, about three times as hard and from another seed. In rev-vdW-DF2 its top was over 0.1 eV lower (about 14% of a typical barrier) in 24, and that much higher in 11. Only 10 of the lower ones were converged saddles that lead to the products, and those were at most 0.5 eV lower.", "As a test of the program alone, VASP made r²SCAN+rVV10 single points on the same structures for 1099 steps of smaller fragments without spin. Its barriers differed from our DFT code's by a mean 0.004 eV (0.6% of their mean size), and by at most 0.03."], "outcome": "The top is a saddle that was converged on DFT's forces, with a negative curvature along its mode. DFT relaxations from its two sides gave the structures before and after it. Those could stop at 0.05 eV/Å, so either may be a shelf and no true minimum.", "top_above_the_reactants_eV": {"r²SCAN+rVV10": 0.11, "optB88-vdW": 0.13, "RPBE": 0.12}, "top_above_the_free_molecule_eV": {"rev-vdW-DF2": -3.37, "r²SCAN+rVV10": -4.13, "optB88-vdW": -3.35, "RPBE": -0.84, "range": "3.29 eV, 113% of their mean size (0.78 eV without RPBE)", "signs": "agree"}, "reaction_energy_eV": {"r²SCAN+rVV10": -0.99, "optB88-vdW": -0.78, "RPBE": -0.8, "signs": "agree"}, "rates": {"about": "By transition-state theory, at kT/h over the highest in free energy of the top and the two sides, with no tunnelling, diffusion or count of equivalent paths. Where two fragments meet, a constant is per site, and is to be multiplied by both coverages. The adsorbate's atoms vibrate harmonically on a rigid slab, with imaginary modes and those under 50 cm⁻¹ raised to that, which understates the entropy of what is loosely bound.", "°C": [200, 300, 400], "forward": {"rev-vdW-DF2_zero_point_change_to_the_top_eV": -0.01, "rev-vdW-DF2_prefactor_over_the_top_at_300_°C_per_s": "4.8e+12", "log10_rate_constant_per_s": {"rev-vdW-DF2": [11.3, 11.5, 11.7], "r²SCAN+rVV10": [11.6, 11.8, 12.0], "optB88-vdW": [11.4, 11.7, 11.8], "RPBE": [11.5, 11.7, 11.9], "range": [0.3, 0.3, 0.3], "range_without_RPBE": [0.3, 0.3, 0.3]}}, "backward": {"rev-vdW-DF2_zero_point_change_to_the_top_eV": 0.0, "rev-vdW-DF2_prefactor_over_the_top_at_300_°C_per_s": "2.6e+12", "log10_rate_constant_per_s": {"rev-vdW-DF2": [2.0, 3.8, 5.1], "r²SCAN+rVV10": [0.7, 2.7, 4.2], "optB88-vdW": [2.7, 4.4, 5.6], "RPBE": [2.6, 4.3, 5.5], "range": [2.0, 1.7, 1.4], "range_without_RPBE": [2.0, 1.7, 1.4]}}, "from_the_gas": {"about": "Of an ideal gas that is trapped at every collision, and then either leaves or takes this step, on 15 sites a nm².", "collisions_per_site_and_s_at_10_Pa": [3800.0, 3400.0, 3200.0], "log10_chance_per_collision": {"rev-vdW-DF2": [0.0, 0.0, 0.0], "r²SCAN+rVV10": [0.0, 0.0, 0.0], "optB88-vdW": [0.0, 0.0, 0.0], "RPBE": [0.0, 0.0, -0.1], "range": [0.0, 0.0, 0.1], "range_without_RPBE": [0.0, 0.0, 0.0]}}}, "in_rev-vdW-DF2": {"apart": {"Ir(hfac)(CO)2*": "Ir to 4 Ir; C to 1 Ir (×3); O to 1 Ir", "Ir(hfac)(CO)*": "Ir to 4 Ir; O to 1 Ir (×2); C to 1 Ir (×2); C to 2 Ir", "CO*": "C to 1 Ir"}, "along_the_path": {"before": {"eV_against_the_top_on_the_structures_mesh": -0.14, "parting_Ir1–C4_Å": 2.04, "bonded": "Ir to 4 Ir; C to 1 Ir (×3); O to 1 Ir"}, "top": {"eV_against_the_top_on_the_structures_mesh": 0.0, "parting_Ir1–C4_Å": 2.52, "bonded": "Ir to 4 Ir; C to 1 Ir (×3); O to 1 Ir"}, "after": {"eV_against_the_top_on_the_structures_mesh": -0.07, "parting_Ir1–C4_Å": 3.05, "bonded": "Ir to 4 Ir; C to 1 Ir (×3); O to 1 Ir"}}, "at_the_top": {"bonds_to_the_slab_Å": {"Ir1–Ir(s)": [2.62, 2.67, 2.7, 2.74], "C4–Ir(s)": [1.87], "C8–Ir(s)": [2.22], "C10–Ir(s)": [2.14], "O11–Ir(s)": [2.07]}, "own_bonds_Å": {"Ir1–C2": 1.88, "C2–O3": 1.15, "C4–O5": 1.16, "Ir1–O6": 2.2, "O6–C7": 1.25, "C7–C8": 1.46, "C8–C10": 1.52, "Ir1–O11": 2.21, "C10–O11": 1.42, "C10–C12": 1.54, "C12–F13": 1.35, "C12–F14": 1.36, "C12–F15": 1.35, "C7–C16": 1.56, "C16–F17": 1.35, "C16–F18": 1.35, "C16–F19": 1.34}, "bader_charge_e": -0.62, "bader_charges_e": {"Ir1": 0.57, "C2": 0.97, "O3": -1.08, "C4": 0.92, "O5": -1.08, "O6": -1.05, "C7": 0.87, "C8": -0.11, "C10": 0.4, "O11": -0.9, "C12": 1.75, "F13": -0.64, "F14": -0.61, "F15": -0.64, "C16": 1.79, "F17": -0.61, "F18": -0.64, "F19": -0.63}, "work_function_eV": {"clean": 5.81, "with_it": 5.95}, "d_band_centre_of_the_bonded_atoms_when_clean_eV": -2.03, "largest_move_of_a_slab_atom_Å": 0.28, "wavenumbers_cm-1": "117i 34 41 47 51 59 63 66 71 72 93 102 126 133 150 155 195 235 255 270 290 332 363 398 411 428 445 455 460 470 480 488 503 511 549 573 618 682 694 742 761 830 885 963 1003 1062 1079 1098 1114 1132 1166 1204 1344 1498 1942 2008 3002", "structure_Å": "Ir1 0.00 0.00 1.90; C2 0.91 1.02 3.20; O3 1.47 1.67 3.96; C4 -1.82 1.73 2.09; O5 -2.22 1.97 3.16; O6 -1.36 -1.30 3.04; C7 -1.48 -2.54 2.86; C8 -0.63 -3.47 2.14; H9 -0.78 -4.49 2.52; C10 0.86 -3.18 2.00; O11 1.25 -1.82 2.00; C12 1.64 -3.83 3.16; F13 2.97 -3.63 3.06; F14 1.24 -3.30 4.35; F15 1.43 -5.17 3.22; C16 -2.69 -3.12 3.65; F17 -2.41 -3.07 4.97; F18 -2.95 -4.41 3.33; F19 -3.80 -2.40 3.41; Ir(s) -1.42 -1.16 -0.05; Ir(s) -1.45 1.59 0.27; Ir(s) 1.40 -1.19 0.03; Ir(s) 1.33 1.55 0.07; Ir(s) -1.39 -3.87 0.09; Ir(s) 1.33 -3.93 0.06"}}, "notes": ["Whatever has over nine atoms other than H is in a wider cell than the rest. Each energy is taken against its own cell's clean slab."], "doubts": ["Some of these results are doubtful; see the notes after them."], "notes_on_the_results": {"doubts": ["Ir(hfac)(CO)* is 0.28 eV higher in rev-vdW-DF2 in the lowest pose found with no bond past the usual limit.", "On PET-MAD the molecule broke as it landed in 66 of 112 tries, so it probably also has a faster way to split than this one."]}, "run_times": ["a search for a fragment's poses with the learned potential PET-MAD (144 atoms): 3,826 s on 16 vCPUs (AMD EPYC).", "a search for a step's saddles with the learned potential PET-MAD (144 atoms): 1,455 s on 16 vCPUs (AMD EPYC).", "rev-vdW-DF2 search for a saddle and its ends in our DFT code, with the learned potential PET-MAD choosing the steps (144 atoms): 1,088 s on 16 vCPUs (AMD EPYC).", "rev-vdW-DF2 relaxation of a slab in our DFT code (125 atoms): 186 s on 16 vCPUs (Intel Xeon).", "a run of our DFT code that needed more memory, 2 runs (125 to 144 atoms): 318 to 365 s each on 16 vCPUs (Intel Xeon).", "rev-vdW-DF2 single point on a slab in our DFT code, with a search for lower electronic states, 2 runs (125 to 144 atoms): 726 to 1,316 s each on 32 vCPUs (Intel Xeon).", "r²SCAN+rVV10 single point on a slab in our DFT code, with a search for lower electronic states, 2 runs (125 to 144 atoms): 524 to 716 s each on 16 vCPUs (AMD EPYC, Intel Xeon).", "optB88-vdW single point on a slab in our DFT code, with a search for lower electronic states, 2 runs (125 to 144 atoms): 178 to 733 s each on 16 vCPUs (AMD EPYC, Intel Xeon).", "RPBE single point on a slab in our DFT code, with a search for lower electronic states, 2 runs (125 to 144 atoms): 165 to 235 s each on 16 vCPUs (AMD EPYC).", "rev-vdW-DF2 single point on a slab in our DFT code, with a search for lower electronic states (125 atoms): 92 s on 16 vCPUs (AMD EPYC).", "searches for saddles and their ends with a learned potential, and not DFT (144 atoms): 15 s on one shared H100.", "rev-vdW-DF2 force constants of an adsorbate by finite differences in our DFT code, 4 runs (144 atoms): 1,815 to 4,575 s each on 16 vCPUs (Intel Xeon)."]}